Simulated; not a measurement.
{"formula": "LiCrAsO", "space_group": "Pmma", "property": "optical response and colour of a metal", "method": {"name": "r²SCAN", "program": "dft", "known_error": "In our tests on 21 metals, its reflectance near 633 nm missed the measured one by 4 percentage points in the median, but by 19 to 28 in copper, TiN and AuAl₂, and in an earlier test by 38 in VN."}, "notes": ["The spectrum is that of independent particles, without local fields or spin–orbit coupling. The free electrons' damping isn't calculated, but taken as 0.1 eV. The transitions between bands are smeared by 0.1 eV, and their lifetimes, which would smooth peaks and dips, are left out.", "A reflectance is a flat surface's at normal incidence, and the colour is that of its mirror reflection in daylight. They and ε are means over polarisations. The film is free-standing and has that mean ε, and the sunlight is AM1.5G. The sphere is far smaller than the wavelength, and a value for a range is a mean over photon energy. The dip is the lowest clear local minimum from 390 to 750 nm, and its place is only rough.", "These are the figures of the magnetic order that is given, and can change much with that order. The plasma energy and colour can be far off if the moments are false.", "The remaining notes are on the crystal's structure and ground state.", "r²SCAN can give a metal moments that are too large, or that the real one lacks, and can choose the wrong order."], "caution": "Some of these results are doubtful; see the notes after them.", "structure": {"cell": {"a": 5.524, "b": 3.239, "c": 6.329}, "sites": [["Li", "2e", 0.25, 0, 0.3531], ["Cr", "2b", 0, 0.5, 0], ["As", "2e", 0.25, 0, 0.7812], ["O", "2f", 0.25, 0.5, 0.2106]], "relaxed_in": "r²SCAN", "starting_structure": "a calculated one from the Open Quantum Materials Database"}, "values": {"unscreened_plasma_energy_of_free_electrons_eV": null, "polarisation_of_plasmon_and_onset": "none, as they are those of the mean ε", "lowest_plasmon_eV": null, "interband_onset_eV": null, "reflectance_percent": {"450 nm": 33, "550 nm": 31, "633 nm": 31, "650 nm": 31}, "permittivity_at_633_nm": {"ε1": 8.4, "ε2": 6.6}, "dip_in_reflectance": {"wavelength_nm": 570, "reflectance_percent": 30}, "interband_ε2": {"0.5 eV": 4.3, "0.75 eV": 9.8, "1 eV": 10, "1.25 eV": 11, "1.5 eV": 8.4, "2 eV": 6.6, "3 eV": 9.1, "5 eV": 7.2}, "colour_CIELAB": {"L*": 63, "a*": 0, "b*": -3, "C*": 3}, "sunlight_absorbed_by_an_opaque_piece_percent": 66, "daylight_through_a_10_nm_film_percent": 48, "width_of_hyperbolic_range_eV": 0.0, "absorption_of_a_small_sphere_in_water_um2_per_um3": {"400 to 700 nm": 8.6, "700 to 1350 nm": 4.6}, "mean_interband_ε2_from_800_to_2500_nm": 9.2}, "ground_state": {"method": "r²SCAN", "program": "dft", "energy_above_hull_meV_per_atom": 220, "magnetic_order": "ferromagnetic", "kind_of_order_is_decided_in_this_method": false}, "notes_on_the_results": {"notes": ["In this method it is a semimetal, whose few free carriers depend on how the Fermi level is smeared. Their plasma energy comes out about 1.0 eV (0.9 along a, 1.4 along b and 0.6 along c), which is too rough to count as a value, and the plasmon gets none either.", "Up to 8 eV, the mean ε₂ of the transitions between bands has local peaks of 10 at 1.0 eV and 13 at 3.6 eV. It is already over 1 at 0.3 eV, the lowest energy that is looked at, so no onset is given.", "At 633 nm, depending on the polarisation, it reflects 33% along a, 34% along b and 25% along c, a contrast of 9 points.", "The absorption of a small sphere of it in water has no strong, clear peak between 0.5 and 5 eV, but rises to 70 μm² per μm³ by 5 eV. The sphere's plasmon needs ε₁ near −3.5 and a small ε₂.", "From 5.57 eV to 7.56 eV, ε₁ is negative for one polarisation and positive for another, and that is the widest of several such stretches. But to count as hyperbolic it has to be larger in size than ε₂ in both, and no such range is 0.05 eV wide. Within that stretch it comes nearest at 6.05 eV, where ε is −1.6 + 4.2i along a, −1.9 + 2.8i along b and 2.1 + 3.0i along c.", "The remaining notes are on the crystal's structure and ground state.", "The magnetic order is undecided, since the lowest states are too close to rank with confidence.", "The ground state's bands, in r²SCAN, touch or overlap only slightly, and that functional can close a real gap."]}, "run_times": {"this_property": ["r²SCAN single point with independent-particle optics (8 atoms, 768 k-points, 88 bands, k·p interpolation between the k-points, spin-polarised): 71 s on 16 vCPUs (Intel Xeon)."]}}